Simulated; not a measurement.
{"formula": "Pu3V2N6", "space_group": "I4/mmm", "property": "band gap", "method": {"name": "HSE06, without phonons or spin–orbit coupling", "program": "dft", "known_error": "In our tests HSE06 left no gap in two magnets that are measured to have one of about 1 eV or more."}, "notes": ["The calculation keeps the crystal's symmetry, so it could miss a gap that needs orbitals or charges to order, or atoms to pair.", "The remaining notes are on the crystal's structure and ground state.", "A partly filled 5f shell has several states in r²SCAN, and a calculation can end in one that is up to 0.1 eV per atom above the lowest, with another gap and another ranking of the magnetic orders. In our tests, r²SCAN's volumes for metals with moments on plutonium ran from 6% too small to 10% too large.", "The ground state's moments on plutonium are the spins alone, without the orbital moments that spin–orbit coupling brings. The real moments on plutonium, and their order, may be quite different, and in many such metals they vanish.", "DFT can miss strong correlation in the 5f bands of plutonium, so the real states at the Fermi level may be quite different.", "r²SCAN can give a metal moments that are too large, or that the real one lacks, and can choose the wrong order."], "caution": "Some of these results are doubtful; see the notes after them.", "structure": {"cell": {"a": 3.819, "c": 18.909}, "sites": [["Pu", "2a", 0, 0, 0], ["Pu", "4e", 0, 0, 0.1771], ["V", "4e", 0, 0, 0.397], ["N", "4e", 0, 0, 0.3023], ["N", "8g", 0, 0.5, 0.0839]], "relaxed_in": "r²SCAN", "starting_structure": "a calculated one, made by putting other elements into a structure from the Materials Project or the Crystallography Open Database and relaxing it with the learned potential PET-OMat"}, "values": {"band_gap_eV": 0.0}, "ground_state": {"method": "r²SCAN", "program": "dft", "energy_above_hull_meV_per_atom": 0, "band_gap_eV": 0.0, "band_gap_with_spin_orbit_eV": 0.0, "magnetic_order": "ferrimagnetic", "kind_of_order_is_decided_in_this_method": false}, "notes_on_the_results": {"notes": ["Neither spin has a gap at the Fermi level in HSE06.", "HSE06's state is the lower of two that were found with the d or f orbitals filled differently, by 60 meV per atom.", "The remaining notes are on the crystal's structure and ground state.", "The magnetic order is undecided, since the lowest states are too close to rank with confidence."]}, "run_times": {"this_property": ["HSE06 single point with band energies, 4 runs (11 atoms, 147 k-points, bands at 11 k-points, spin-polarised): 7.1 to 24 min each on 16 vCPUs (Intel Xeon), summing to 69 min.", "PBEsol+U single point, 13 runs (11 atoms, 25 k-points, spin-polarised): 8 s to 2.4 min each on 4 vCPUs (Intel Xeon), summing to 9.7 min.", "PBEsol+U search for the lowest filling of the orbitals (11 atoms, 25 k-points, spin-polarised, light settings): 3.1 min on 4 vCPUs (Intel Xeon).", "Together these used 19 vCPU-hours."]}}